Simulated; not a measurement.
{"material": "P6₄22 TaSi₂(0001) on P6/mmm NbB₂(0001)", "family": "joints between two conductors", "design": {"substrate": "NbB2", "film": "TaSi2", "fit": 1}, "method": "One abrupt interface between two stoichiometric slabs in vacuum, at 0 K, with the film strained to the substrate. Indices are on the axes of each space group's standard setting. Each crystal was relaxed beforehand in r²SCAN+rVV10 in VASP. The learned potential PET-MAD ranked its faces and endings, and with D3 chose the arrangement, and but for magnetic metals and some other magnets set the film's thinning and inner displacements and each slab's far face, which DFT holds as they are. r²SCAN+rVV10 in our DFT code (PAW, 480 eV, dipole correction) relaxed up to 6 Å on each side of the interface, and the same atoms of each slab alone, for up to three pairs of endings. The values are those of the pair with the highest work of separation less the cost of its two cuts, which is the potential's less what the bare slabs gain in DFT.", "check_against_measurements": {"summary": "The works were compared with published values for 30 pairs. The 6 pairs of solid elements, whose values rest on estimated surface energies, were 0.27 J/m² off (root mean square), but the 24 of a metal on a carbide, nitride or boride, mostly measured as liquid drops and then raised by 28% (the median by which the solid metals' calculated surface energies exceed their liquids' measured surface tensions), were 1.3 J/m² too high on average, and their differences hardly beat predicting none (1.15 against 1.26 J/m²). The work functions of 41 faces, nearly all of elements, were 0.31 eV off, and 0.11 eV too low on average. Works between other compounds, and the distance, are unchecked. About a fifth of the library was added after this comparison: most of its magnets, ordered alloys and semimetals, every crystal of over 24 atoms, and those with Pr, Nd or a noble gas.", "properties": {"work of separation": {"bar": "missed, with an error in a change of 1.18 J/m², against a bar of 0.45 and 1.44 for predicting no change", "least_change_taken_as_resolved": "1.45 J/m²"}, "contact potential": {"bar": "missed, with an error in a change of 0.41 eV, against a bar of 0.30 and 0.82 for predicting no change", "least_change_taken_as_resolved": "0.45 eV"}}}, "warnings": ["Nothing tests how far the two crystals would react in time, or whether this interface could be grown. Other faces, endings or oxygen contents can give very different values."], "substrate": {"formula": "NbB2", "space_group": "P6/mmm", "lattice_lengths_A": [3.098, 3.098, 3.32], "face": "(0001)", "cells_in_the_ending": 1, "outer_planes_before_relaxing": "Nb, B₂ at 1.7 Å", "on_the_relaxed_bare_face": "each element's outermost atom lies at a depth of 0.0 Å for Nb and 1.5 Å for B", "bare_work_function_eV": 4.62}, "film": {"formula": "TaSi2", "space_group": "P6_422", "lattice_lengths_A": [4.767, 4.767, 6.553], "face": "(0001)", "cells_in_the_ending": 1, "outer_planes_before_relaxing": "TaSi₂, TaSi₂ at 2.2 Å", "on_the_relaxed_bare_face": "each element's outermost atom lies at a depth of 0.0 Å for Si and 0.2 Å for Ta", "note": "The lattice lengths are the unstrained crystal's, and the bare levels the strained film's.", "bare_work_function_eV": 4.3}, "fit": "3 cells of TaSi₂(0001) on 7 of NbB₂(0001), with [01-10] along [5-4-10], in 58.2 Å² and 138 atoms; the film is strained by −0.7% and −0.7% in the plane and +0.4% along its normal", "values": {"work_of_separation_J_per_m2": 5.22, "shortest_distance_across_A": 2.49, "contact_potential_eV": -0.31}, "standard_errors": {}, "definitions": {"work_of_separation_J_per_m2": "The energy to part the interface into two relaxed slabs, with the film still strained.", "shortest_distance_across_A": "The shortest distance between an atom of the substrate and one of the film.", "contact_potential_eV": "The film's work function less the substrate's, on the bare faces that join."}, "search": ["the learned potential PET-MAD, with D3's dispersion, relaxed 32 placings of 2 pairs of endings, and has a work of separation of 5.40 J/m² for this one", "NbB₂ ends, before relaxing and in one cell of its face, in Nb, B₂ at 1.7 Å", "TaSi₂ ends, before relaxing and in one cell of its face, in TaSi₂, TaSi₂ at 2.2 Å", "TaSi₂ is chiral, and the search may have laid it in either hand"], "other_endings": [], "bonding": "shortest distance across 2.49 Å (Si–Nb, the film's atom first); contacts within 1.17 times their covalent radii and 0.7 Å of both atoms' shortest: Si–Nb 22.3 per nm² at 2.49–2.99 Å, Ta–Nb 10.3 per nm² at 2.72–3.14 Å", "structure": {"cell_A": [[-1.549, 8.049, 0.0], [-6.196, -5.366, 0.0], [0.0, 0.0, 38.4]], "symbols": "B B Nb B B Nb B B Nb B B Nb B B Nb B B Nb B B Nb B B Nb B B Nb B B Nb B B Nb B B Nb B B Nb B B Nb B B Nb B B Nb B B Nb B B Nb B B Nb B B Nb B B Nb B B Nb B B Nb B B Nb B B Nb B B Nb B B Nb B B Nb Ta Si Si Ta Si Si Ta Si Si Ta Si Si Ta Si Si Ta Si Si Ta Si Si Ta Si Si Ta Si Si Ta Si Si Ta Si Si Ta Si Si Ta Si Si Ta Si Si Ta Si Si Ta Si Si Ta Si Si Ta Si Si", "substrate_atoms": 84, "positions_from_the_learned_potential_A": [[-4.65, -0.9, 6.8], [-3.1, -1.79, 6.8], [-4.65, -2.69, 8.43], [-4.65, -0.9, 10.11], [-3.1, -1.79, 10.11], [-4.65, -2.68, 11.76], [-4.65, -0.89, 13.42], [-3.1, -1.79, 13.42], [-4.65, -2.68, 15.09], [-4.65, -0.88, 16.77], [-3.12, -1.78, 16.74], [-4.69, -2.65, 18.35], [-6.2, 1.79, 6.8], [-4.65, 0.89, 6.8], [-6.2, -0.0, 8.43], [-6.2, 1.79, 10.11], [-4.65, 0.89, 10.11], [-6.2, 0.0, 11.76], [-6.2, 1.79, 13.42], [-4.65, 0.89, 13.42], [-6.19, 0.0, 15.09], [-6.18, 1.77, 16.77], [-4.64, 0.91, 16.79], [-6.2, -0.06, 18.36], [-3.1, 1.79, 6.8], [-1.55, 0.89, 6.8], [-3.1, -0.0, 8.43], [-3.1, 1.79, 10.11], [-1.55, 0.89, 10.11], [-3.1, 0.0, 11.76], [-3.1, 1.79, 13.42], [-1.55, 0.89, 13.42], [-3.1, 0.01, 15.08], [-3.1, 1.8, 16.76], [-1.53, 0.9, 16.73], [-3.02, 0.03, 18.28], [-4.65, 4.47, 6.8], [-3.1, 3.57, 6.8], [-4.65, 2.68, 8.43], [-4.65, 4.47, 10.11], [-3.1, 3.58, 10.11], [-4.65, 2.68, 11.76], [-4.65, 4.47, 13.42], [-3.1, 3.58, 13.42], [-4.65, 2.68, 15.07], [-4.67, 4.47, 16.76], [-3.12, 3.57, 16.77], [-4.64, 2.69, 18.42], [-6.2, -3.58, 6.8], [-6.2, 3.57, 6.8], [-1.55, 8.05, 8.43], [-6.2, -3.58, 10.11], [-6.2, 3.58, 10.11], [0.0, 0.0, 11.76], [-6.2, -3.58, 13.42], [-6.2, 3.58, 13.42], [-7.73, 2.68, 15.08], [-6.18, -3.59, 16.76], [-6.18, 3.56, 16.79], [-1.55, 7.97, 18.3], [-1.55, 4.47, 6.8], [-6.2, -1.79, 6.8], [-1.55, 2.68, 8.43], [-1.55, 4.47, 10.11], [-6.2, -1.79, 10.11], [-1.55, 2.68, 11.76], [-1.55, 4.47, 13.42], [-6.2, -1.79, 13.42], [-1.55, 2.69, 15.09], [-1.56, 4.47, 16.75], [-6.19, -1.79, 16.73], [-1.51, 2.71, 18.29], [-1.55, -0.9, 6.8], [-1.55, 6.26, 6.8], [-3.1, 5.36, 8.43], [-1.55, -0.9, 10.11], [-1.55, 6.26, 10.11], [-3.1, 5.37, 11.76], [-1.55, -0.89, 13.42], [-1.55, 6.26, 13.42], [-3.1, 5.36, 15.08], [-1.55, -0.89, 16.7], [-1.54, 6.24, 16.74], [-3.16, 5.4, 18.26], [-4.91, -2.24, 31.49], [-2.86, -0.41, 31.6], [-0.76, 1.29, 31.6], [-1.03, 2.68, 29.39], [-4.59, -3.61, 29.39], [-5.22, -0.88, 29.39], [-5.68, -4.48, 27.22], [-3.61, -2.75, 27.21], [-6.2, -1.74, 27.21], [-4.91, -2.24, 25.03], [-2.79, -0.41, 25.03], [-0.82, 1.31, 25.01], [-1.04, 2.68, 22.79], [-4.57, -3.58, 22.87], [-5.23, -0.89, 22.86], [-5.62, -4.39, 20.74], [-3.41, -2.78, 20.56], [-6.17, -1.81, 20.51], [-1.81, 6.7, 31.49], [-5.96, 3.17, 31.6], [-3.85, 4.87, 31.6], [-2.58, -1.8, 29.39], [-1.49, 5.34, 29.39], [-0.58, 0.02, 29.39], [-2.58, 4.46, 27.22], [-6.71, 0.83, 27.21], [-1.55, -0.84, 27.21], [-1.81, 6.7, 25.02], [-5.9, 3.19, 25.05], [-3.92, 4.9, 25.05], [-2.57, -1.78, 22.83], [-1.48, 5.36, 22.84], [-0.6, 0.03, 22.83], [-2.5, 4.35, 20.72], [-6.78, 1.04, 20.63], [-1.57, -0.94, 20.46], [-3.36, 2.23, 31.49], [-1.31, 4.06, 31.6], [-5.4, 0.4, 31.6], [-5.68, 1.78, 29.39], [-3.04, 0.87, 29.39], [-3.67, 3.6, 29.39], [-4.13, -0.01, 27.22], [-2.06, 1.72, 27.21], [-4.65, 2.73, 27.21], [-3.36, 2.23, 25.03], [-1.25, 4.05, 25.02], [-5.47, 0.38, 25.06], [-5.72, 1.77, 22.94], [-3.06, 0.86, 22.86], [-3.65, 3.62, 22.92], [-4.22, -0.0, 20.72], [-2.17, 1.65, 20.55], [-4.6, 2.68, 20.93]], "relaxed_positions_A": [[-4.65, -0.9, 6.8], [-3.1, -1.79, 6.8], [-4.65, -2.69, 8.43], [-4.65, -0.9, 10.11], [-3.1, -1.79, 10.11], [-4.65, -2.68, 11.76], [-4.65, -0.89, 13.42], [-3.1, -1.79, 13.42], [-4.64, -2.69, 15.07], [-4.64, -0.88, 16.78], [-3.11, -1.78, 16.75], [-4.68, -2.67, 18.37], [-6.2, 1.79, 6.8], [-4.65, 0.89, 6.8], [-6.2, -0.0, 8.43], [-6.2, 1.79, 10.11], [-4.65, 0.89, 10.11], [-6.2, 0.0, 11.76], [-6.2, 1.79, 13.42], [-4.65, 0.89, 13.42], [-6.2, 0.0, 15.08], [-6.18, 1.78, 16.77], [-4.65, 0.91, 16.78], [-6.19, -0.05, 18.39], [-3.1, 1.79, 6.8], [-1.55, 0.89, 6.8], [-3.1, -0.0, 8.43], [-3.1, 1.79, 10.11], [-1.55, 0.89, 10.11], [-3.1, 0.0, 11.76], [-3.1, 1.79, 13.42], [-1.55, 0.89, 13.42], [-3.1, 0.0, 15.07], [-3.1, 1.8, 16.76], [-1.53, 0.89, 16.75], [-3.02, 0.03, 18.31], [-4.65, 4.47, 6.8], [-3.1, 3.57, 6.8], [-4.65, 2.68, 8.43], [-4.65, 4.47, 10.11], [-3.1, 3.58, 10.11], [-4.65, 2.68, 11.76], [-4.65, 4.47, 13.42], [-3.1, 3.58, 13.42], [-4.65, 2.69, 15.06], [-4.66, 4.47, 16.77], [-3.11, 3.57, 16.77], [-4.63, 2.68, 18.41], [-6.2, -3.58, 6.8], [-6.2, 3.57, 6.8], [-1.55, 8.05, 8.43], [-6.2, -3.58, 10.11], [-6.2, 3.58, 10.11], [0.0, 0.0, 11.76], [-6.2, -3.58, 13.42], [-6.2, 3.58, 13.42], [-7.74, 2.68, 15.06], [-6.18, -3.59, 16.77], [-6.18, 3.56, 16.79], [-1.53, 7.97, 18.31], [-1.55, 4.47, 6.8], [-6.2, -1.79, 6.8], [-1.55, 2.68, 8.43], [-1.55, 4.47, 10.11], [-6.2, -1.79, 10.11], [-1.55, 2.68, 11.76], [-1.55, 4.47, 13.42], [-6.2, -1.79, 13.42], [-1.54, 2.68, 15.07], [-1.56, 4.47, 16.76], [-6.19, -1.79, 16.75], [-1.53, 2.69, 18.3], [-1.55, -0.9, 6.8], [-1.55, 6.26, 6.8], [-3.1, 5.36, 8.43], [-1.55, -0.9, 10.11], [-1.55, 6.26, 10.11], [-3.1, 5.37, 11.76], [-1.55, -0.89, 13.42], [-1.55, 6.26, 13.42], [-3.1, 5.37, 15.07], [-1.54, -0.89, 16.71], [-1.55, 6.24, 16.75], [-3.16, 5.4, 18.28], [-4.93, -2.23, 31.57], [-2.88, -0.4, 31.67], [-0.78, 1.31, 31.67], [-1.05, 2.69, 29.46], [-4.61, -3.59, 29.46], [-5.25, -0.86, 29.46], [-5.71, -4.46, 27.29], [-3.63, -2.73, 27.28], [-6.22, -1.72, 27.29], [-4.93, -2.22, 25.08], [-2.83, -0.4, 25.07], [-0.83, 1.31, 25.05], [-1.04, 2.68, 22.83], [-4.57, -3.58, 22.89], [-5.26, -0.87, 22.89], [-5.67, -4.37, 20.76], [-3.48, -2.75, 20.61], [-6.21, -1.8, 20.51], [-1.83, 6.71, 31.57], [-5.98, 3.18, 31.67], [-3.88, 4.89, 31.67], [-2.6, -1.78, 29.46], [-1.51, 5.35, 29.46], [-0.6, 0.03, 29.46], [-2.61, 4.48, 27.29], [-6.73, 0.85, 27.28], [-1.58, -0.83, 27.29], [-1.83, 6.72, 25.07], [-5.93, 3.2, 25.09], [-3.93, 4.9, 25.09], [-2.61, -1.77, 22.87], [-1.49, 5.36, 22.86], [-0.63, 0.03, 22.85], [-2.55, 4.38, 20.74], [-6.8, 1.08, 20.61], [-1.6, -0.94, 20.49], [-3.38, 2.24, 31.57], [-1.33, 4.07, 31.67], [-5.43, 0.41, 31.67], [-5.7, 1.8, 29.46], [-3.06, 0.88, 29.46], [-3.7, 3.61, 29.46], [-4.16, 0.01, 27.29], [-2.08, 1.74, 27.28], [-4.67, 2.75, 27.29], [-3.38, 2.24, 25.08], [-1.29, 4.07, 25.05], [-5.48, 0.4, 25.09], [-5.72, 1.79, 22.94], [-3.06, 0.87, 22.89], [-3.69, 3.64, 22.94], [-4.25, 0.03, 20.75], [-2.21, 1.71, 20.56], [-4.63, 2.72, 20.9]], "largest_force_eV_per_A": 0.052}, "run_times": ["structure search with the learned potential PET-MAD and D3 (138 atoms): 233 s on 16 vCPUs (AMD EPYC).", "r²SCAN+rVV10 relaxation of a slab in our DFT code, 3 runs (54 to 138 atoms): 56 to 95 s each on 16 vCPUs (AMD EPYC, Intel Xeon).", "r²SCAN+rVV10 single point of a slab in our DFT code, 3 runs (54 to 138 atoms): 37 to 354 s each on 16 vCPUs (AMD EPYC, Intel Xeon)."]}